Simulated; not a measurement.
{"material": "Pm-3m ThTe(110) on I4/mcm CuAl₂(110)", "family": "joints between two conductors", "design": {"substrate": "CuAl2", "film": "ThTe", "fit": 1}, "method": "One abrupt interface between two stoichiometric slabs in vacuum, at 0 K, with the film strained to the substrate. Each crystal was relaxed beforehand in r²SCAN+rVV10 in VASP. The learned potential PET-MAD ranked its faces and endings, and with D3 chose the arrangement, and but for a ferromagnet set the film's thinning and inner displacements and each slab's far face, which DFT holds as they are. r²SCAN+rVV10 in our DFT code (PAW, 480 eV, dipole correction) relaxed up to 6 Å on each side of the interface, and the same atoms of each slab alone, for up to three pairs of endings. The values are those of the pair with the highest work of separation less what its two cuts cost in the potential.", "check_against_measurements": {"summary": "The works were compared with published values for 30 pairs. The 6 pairs of solid elements, whose values rest on estimated surface energies, were 0.27 J/m² off (root mean square), but the 24 of a metal on a carbide, nitride or boride, mostly measured as liquid drops and then raised by 28% (the median by which the solid metals' calculated surface energies exceed their liquids' measured surface tensions), were 1.3 J/m² too high on average, and their differences hardly beat predicting none (1.15 against 1.26 J/m²). The work functions of 41 faces, nearly all of elements, were 0.31 eV off, and 0.11 eV too low on average. Works between other compounds, and the distance, are unchecked. About a fifth of the library was added after this comparison: most of its magnets, ordered alloys and semimetals, every crystal of over 24 atoms, and those with Pr, Nd or a noble gas.", "properties": {"work of separation": {"bar": "missed, with an error in a change of 1.18 J/m², against a bar of 0.45 and 1.44 for predicting no change", "least_change_taken_as_resolved": "1.45 J/m²"}, "contact potential": {"bar": "missed, with an error in a change of 0.41 eV, against a bar of 0.30 and 0.82 for predicting no change", "least_change_taken_as_resolved": "0.45 eV"}}}, "known_limit": "Where a line on other endings gives only their values, their warnings weren't printed. Such an ending may have a field, charge in its bands, next to no gap or rearranged atoms, as about half of those in a test of junctions did.", "warnings": ["Nothing tests whether the two crystals would react, or whether this interface could be grown. Other faces, endings or oxygen contents can give very different values."], "substrate": {"formula": "CuAl2", "space_group": "I4/mcm", "lattice_lengths_A": [5.99, 5.99, 4.791], "face": "(110)", "cells_in_the_ending": 1, "outer_planes_before_relaxing": "Al, Cu₂ at 0.8 Å, Al at 1.5 Å, Al₂ at 2.9 Å", "bare_work_function_eV": 4.48}, "film": {"formula": "ThTe", "space_group": "Pm-3m", "lattice_lengths_A": [3.852, 3.852, 3.852], "face": "(110)", "cells_in_the_ending": 1, "outer_planes_before_relaxing": "ThTe, ThTe at 2.7 Å", "bare_work_function_eV": 2.62}, "fit": "8 cells of ThTe(110) on 8 of CuAl₂(110), with [1-1-3] along [1-1-5], in 162.3 Å² and 224 atoms; the film is strained by +0.0% and −3.3% in the plane and +1.6% along its normal", "values": {"work_of_separation_J_per_m2": 1.75, "shortest_distance_across_A": 2.77, "contact_potential_eV": -1.86}, "standard_errors": {"work_of_separation_J_per_m2": 0.02, "contact_potential_eV": 0.02, "shortest_distance_across_A": 0.14}, "definitions": {"work_of_separation_J_per_m2": "The energy to part the interface into two relaxed slabs, with the film still strained.", "shortest_distance_across_A": "The shortest distance between an atom of the substrate and one of the film.", "contact_potential_eV": "The film's work function less the substrate's, on the bare faces that join.", "standard_errors": "Rough allowances for tied endings, a field in a slab or charge in r²SCAN's bands. They aren't statistical, and leave out the method's own error."}, "search": ["the learned potential PET-MAD, with D3's dispersion, relaxed 32 placings of 2 pairs of endings, and has a work of separation of 1.77 J/m² for this one", "CuAl₂ ends, before relaxing and in one cell of its face, in Al, Cu₂ at 0.8 Å, Al at 1.5 Å, Al₂ at 2.9 Å", "ThTe ends, before relaxing and in one cell of its face, in ThTe, ThTe at 2.7 Å"], "other_endings": ["in the same DFT with CuAl₂ ending in Al₂, Al at 1.3 Å, Cu₂ at 2.1 Å, Al at 2.9 Å, which ranks 0.04 J/m² behind: contact potential −1.90 eV and work of separation 1.70 J/m²", "another pair of endings ties with the first, in this ranking or in the potential's alone, so its values could have come first"], "bonding": "shortest distance across 2.77 Å (Te–Al, the film's atom first); contacts within 1.17 times their covalent radii and 0.7 Å of both atoms' shortest: Te–Al 1.2 per nm² at 2.77–3.03 Å, Th–Cu 9.2 per nm² at 2.93–3.62 Å, Th–Al 9.2 per nm² at 2.97–3.52 Å, Te–Cu 0.6 per nm² at 3.06 Å", "structure": {"cell_A": [[11.978, -4.236, 0.0], [2.396, 12.707, 0.0], [0.0, 0.0, 38.4]], "symbols": "Al Al Al Cu Cu Al Al Al Al Cu Cu Al Al Al Al Cu Cu Al Al Al Al Cu Cu Al Al Al Al Cu Cu Al Al Al Al Cu Cu Al Al Al Al Cu Cu Al Al Al Al Cu Cu Al Al Al Al Cu Cu Al Al Al Al Cu Cu Al Al Al Al Cu Cu Al Al Al Al Cu Cu Al Al Al Al Cu Cu Al Al Al Al Cu Cu Al Al Al Al Cu Cu Al Al Al Al Cu Cu Al Al Al Al Cu Cu Al Al Al Al Cu Cu Al Al Al Al Cu Cu Al Al Al Al Cu Cu Al Al Al Al Cu Cu Al Al Al Al Cu Cu Al Al Al Al Cu Cu Al Al Al Al Cu Cu Al Th Te Th Te Th Te Th Te Th Te Th Te Th Te Th Te Th Te Th Te Th Te Th Te Th Te Th Te Th Te Th Te Th Te Th Te Th Te Th Te Th Te Th Te Th Te Th Te Th Te Th Te Th Te Th Te Th Te Th Te Th Te Th Te Th Te Th Te Th Te Th Te Th Te Th Te Th Te Th Te", "substrate_atoms": 144, "positions_from_the_learned_potential_A": [[4.79, 3.5, 6.83], [4.78, 0.75, 6.83], [2.39, 2.12, 8.08], [5.98, 4.24, 8.96], [3.59, 4.24, 8.96], [4.79, 2.12, 9.66], [2.39, 3.47, 11.06], [2.39, 0.78, 11.06], [4.79, 2.12, 12.38], [3.58, 4.23, 13.16], [5.97, 4.22, 13.15], [2.39, 2.13, 13.95], [4.76, 3.51, 15.28], [4.76, 0.77, 15.28], [2.27, 2.13, 16.66], [3.57, 0.02, 17.37], [1.21, -0.03, 17.66], [4.68, 2.18, 17.83], [7.18, 7.73, 6.83], [7.18, 4.98, 6.83], [4.79, 6.36, 8.08], [8.38, 8.48, 8.96], [5.99, 8.48, 8.96], [7.18, 6.36, 9.66], [4.79, 7.7, 11.06], [4.79, 5.02, 11.06], [7.19, 6.35, 12.38], [5.99, 8.47, 13.13], [8.41, 8.48, 13.15], [4.78, 6.36, 13.89], [7.23, 7.72, 15.19], [7.15, 4.98, 15.19], [4.77, 6.33, 16.59], [5.97, 4.27, 17.47], [3.54, 4.29, 17.34], [7.29, 6.33, 17.62], [7.18, -0.74, 6.83], [9.57, 9.22, 6.83], [7.18, 10.59, 8.08], [8.38, 0.0, 8.96], [5.99, 0.01, 8.96], [7.18, -2.11, 9.66], [4.79, -0.77, 11.06], [7.18, 9.25, 11.06], [7.19, -2.12, 12.38], [5.97, 0.02, 13.16], [8.37, -0.01, 13.15], [7.17, 10.6, 13.86], [7.12, -0.72, 15.22], [9.65, 9.17, 15.24], [7.15, 10.61, 16.52], [8.42, 8.47, 17.39], [6.06, 8.45, 17.22], [7.2, -2.12, 17.49], [9.58, 3.5, 6.83], [9.57, 0.75, 6.83], [7.18, 2.12, 8.08], [10.78, 4.24, 8.96], [8.38, 4.24, 8.96], [9.58, 2.12, 9.66], [7.18, 3.47, 11.06], [7.18, 0.78, 11.06], [9.58, 2.12, 12.38], [8.39, 4.24, 13.13], [10.79, 4.25, 13.15], [7.19, 2.12, 13.92], [9.62, 3.47, 15.19], [9.54, 0.75, 15.21], [7.06, 2.12, 16.62], [8.34, -0.0, 17.35], [5.94, 0.0, 17.5], [9.46, 2.15, 17.72], [11.97, 7.73, 6.83], [11.97, 4.98, 6.83], [9.58, 6.36, 8.08], [13.17, 8.48, 8.96], [10.78, 8.48, 8.96], [11.97, 6.36, 9.66], [9.58, 7.7, 11.06], [9.58, 5.02, 11.06], [11.98, 6.35, 12.38], [10.81, 8.46, 13.17], [13.19, 8.46, 13.17], [9.59, 6.35, 13.94], [12.04, 7.7, 15.3], [12.0, 4.97, 15.3], [9.73, 6.35, 16.64], [10.78, 4.2, 17.45], [8.38, 4.23, 17.17], [12.06, 6.3, 17.94], [11.97, -0.74, 6.83], [11.97, -3.49, 6.83], [9.58, -2.11, 8.08], [1.19, 4.24, 8.96], [10.78, 0.01, 8.96], [11.97, -2.11, 9.66], [9.58, -0.77, 11.06], [11.97, 9.25, 11.06], [11.98, -2.12, 12.38], [10.78, -0.0, 13.14], [1.19, 4.23, 13.16], [9.59, -2.12, 13.89], [11.96, -0.75, 15.26], [12.0, -3.49, 15.32], [9.66, -2.14, 16.57], [13.22, 8.45, 17.41], [10.84, 8.46, 17.48], [11.87, -2.08, 17.97], [2.39, 7.73, 6.83], [2.39, 4.98, 6.83], [11.97, 2.12, 8.08], [3.59, 8.48, 8.96], [13.17, 4.24, 8.96], [2.39, 6.36, 9.66], [11.98, 3.47, 11.06], [11.97, 0.78, 11.06], [2.4, 6.35, 12.38], [13.18, 4.24, 13.16], [3.59, 8.48, 13.16], [11.98, 2.12, 13.88], [2.42, 7.73, 15.27], [2.35, 5.01, 15.25], [11.98, 2.16, 16.57], [1.11, 4.3, 17.43], [10.72, 0.06, 17.31], [2.4, 6.36, 17.99], [2.39, -0.74, 6.83], [4.78, 9.22, 6.83], [2.39, 10.59, 8.08], [3.59, 0.0, 8.96], [1.19, 0.01, 8.96], [4.79, 10.59, 9.66], [2.39, 11.94, 11.06], [2.39, 9.25, 11.06], [4.79, 10.59, 12.38], [1.2, 0.0, 13.2], [3.58, 0.02, 13.16], [2.4, 10.58, 13.93], [2.38, -0.74, 15.3], [4.8, 9.23, 15.23], [2.49, 10.57, 16.63], [3.67, 8.44, 17.42], [13.22, 4.2, 17.39], [4.95, 10.54, 17.9], [7.26, -1.91, 31.22], [7.86, 1.27, 31.57], [9.21, -0.06, 28.71], [5.92, -0.59, 28.64], [7.27, -1.92, 25.93], [7.87, 1.26, 25.93], [9.24, -0.04, 23.2], [5.92, -0.62, 23.21], [7.25, -1.91, 20.48], [7.91, 1.26, 20.54], [4.57, 0.74, 31.22], [5.17, 3.92, 31.57], [6.52, 2.59, 28.71], [3.22, 2.06, 28.64], [4.58, 0.73, 25.93], [5.18, 3.91, 25.93], [6.55, 2.56, 23.2], [3.24, 2.04, 23.12], [4.61, 0.54, 20.44], [5.28, 3.93, 20.57], [8.46, 4.44, 31.22], [9.06, 7.62, 31.57], [10.41, 6.29, 28.71], [7.12, 5.76, 28.64], [8.47, 4.44, 25.93], [9.07, 7.61, 25.93], [10.37, 6.32, 23.2], [7.13, 5.74, 23.17], [8.45, 4.43, 20.04], [9.0, 7.61, 20.53], [12.35, 8.15, 31.22], [10.56, -1.38, 31.57], [11.91, -2.71, 28.71], [11.01, 9.47, 28.64], [12.36, 8.14, 25.93], [10.57, -1.39, 25.93], [11.93, -2.69, 23.22], [11.01, 9.49, 23.2], [12.29, 8.3, 20.39], [10.64, -1.32, 20.56], [1.87, 3.38, 31.22], [2.47, 6.56, 31.57], [3.82, 5.23, 28.71], [12.51, 0.47, 28.64], [1.88, 3.38, 25.93], [2.48, 6.55, 25.93], [3.87, 5.2, 23.25], [12.51, 0.49, 23.16], [2.2, 3.22, 19.95], [2.5, 6.57, 20.76], [5.77, 7.09, 31.22], [6.37, 10.27, 31.57], [7.72, 8.94, 28.71], [4.42, 8.41, 28.64], [5.77, 7.08, 25.93], [6.37, 10.26, 25.93], [7.69, 8.92, 23.19], [4.41, 8.38, 23.19], [5.45, 7.16, 19.84], [6.27, 10.19, 20.57], [11.16, 1.8, 31.22], [11.76, 4.98, 31.57], [13.11, 3.65, 28.71], [9.81, 3.12, 28.64], [11.16, 1.79, 25.93], [11.76, 4.97, 25.93], [13.07, 3.66, 23.25], [9.79, 3.14, 23.18], [11.53, 1.7, 19.85], [11.61, 4.92, 20.61], [3.07, 9.74, 31.22], [1.27, 0.21, 31.57], [5.02, 11.59, 28.71], [13.7, 6.82, 28.64], [3.08, 9.73, 25.93], [1.28, 0.2, 25.93], [5.0, 11.55, 23.22], [13.68, 6.83, 23.11], [2.67, 9.85, 19.91], [1.28, 0.18, 20.6]], "relaxed_positions_A": [[4.79, 3.5, 6.83], [4.78, 0.75, 6.83], [2.39, 2.12, 8.08], [5.98, 4.24, 8.96], [3.59, 4.24, 8.96], [4.79, 2.12, 9.66], [2.39, 3.47, 11.06], [2.39, 0.78, 11.06], [4.79, 2.12, 12.38], [3.58, 4.24, 13.15], [5.97, 4.23, 13.16], [2.37, 2.13, 13.94], [4.76, 3.52, 15.28], [4.77, 0.76, 15.28], [2.28, 2.14, 16.64], [3.58, 0.03, 17.38], [1.2, -0.01, 17.61], [4.7, 2.19, 17.82], [7.18, 7.73, 6.83], [7.18, 4.98, 6.83], [4.79, 6.36, 8.08], [8.38, 8.48, 8.96], [5.99, 8.48, 8.96], [7.18, 6.36, 9.66], [4.79, 7.7, 11.06], [4.79, 5.02, 11.06], [7.19, 6.35, 12.38], [5.98, 8.47, 13.14], [8.4, 8.48, 13.15], [4.78, 6.36, 13.91], [7.21, 7.72, 15.2], [7.18, 4.99, 15.22], [4.78, 6.35, 16.6], [5.97, 4.28, 17.4], [3.53, 4.28, 17.36], [7.29, 6.33, 17.74], [7.18, -0.74, 6.83], [9.57, 9.22, 6.83], [7.18, 10.59, 8.08], [8.38, 0.0, 8.96], [5.99, 0.01, 8.96], [7.18, -2.11, 9.66], [4.79, -0.77, 11.06], [7.18, 9.25, 11.06], [7.19, -2.12, 12.38], [5.97, 0.01, 13.15], [8.38, -0.01, 13.15], [7.17, 10.6, 13.87], [7.13, -0.69, 15.23], [9.64, 9.18, 15.23], [7.16, 10.61, 16.51], [8.43, 8.47, 17.32], [6.07, 8.44, 17.3], [7.19, -2.11, 17.53], [9.58, 3.5, 6.83], [9.57, 0.75, 6.83], [7.18, 2.12, 8.08], [10.78, 4.24, 8.96], [8.38, 4.24, 8.96], [9.58, 2.12, 9.66], [7.18, 3.47, 11.06], [7.18, 0.78, 11.06], [9.58, 2.12, 12.38], [8.39, 4.24, 13.14], [10.79, 4.25, 13.17], [7.18, 2.12, 13.91], [9.6, 3.5, 15.23], [9.56, 0.76, 15.22], [7.09, 2.13, 16.58], [8.34, 0.01, 17.34], [5.95, 0.01, 17.52], [9.45, 2.16, 17.76], [11.97, 7.73, 6.83], [11.97, 4.98, 6.83], [9.58, 6.36, 8.08], [13.17, 8.48, 8.96], [10.78, 8.48, 8.96], [11.97, 6.36, 9.66], [9.58, 7.7, 11.06], [9.58, 5.02, 11.06], [11.98, 6.35, 12.38], [10.8, 8.47, 13.16], [13.19, 8.46, 13.17], [9.59, 6.35, 13.92], [12.02, 7.72, 15.3], [12.01, 4.96, 15.3], [9.69, 6.34, 16.6], [10.78, 4.21, 17.44], [8.37, 4.24, 17.27], [12.05, 6.32, 17.89], [11.97, -0.74, 6.83], [11.97, -3.49, 6.83], [9.58, -2.11, 8.08], [1.19, 4.24, 8.96], [10.78, 0.01, 8.96], [11.97, -2.11, 9.66], [9.58, -0.77, 11.06], [11.97, 9.25, 11.06], [11.98, -2.12, 12.38], [10.78, 0.01, 13.14], [1.19, 4.23, 13.16], [9.61, -2.12, 13.9], [11.95, -0.72, 15.28], [11.99, -3.49, 15.31], [9.64, -2.11, 16.56], [13.21, 8.46, 17.42], [10.83, 8.48, 17.49], [11.86, -2.07, 17.93], [2.39, 7.73, 6.83], [2.39, 4.98, 6.83], [11.97, 2.12, 8.08], [3.59, 8.48, 8.96], [13.17, 4.24, 8.96], [2.39, 6.36, 9.66], [11.98, 3.47, 11.06], [11.97, 0.78, 11.06], [2.4, 6.35, 12.38], [13.18, 4.24, 13.15], [3.59, 8.48, 13.16], [11.99, 2.13, 13.9], [2.42, 7.74, 15.29], [2.35, 5.01, 15.26], [11.98, 2.17, 16.59], [1.11, 4.31, 17.46], [10.71, 0.08, 17.35], [2.4, 6.37, 17.99], [2.39, -0.74, 6.83], [4.78, 9.22, 6.83], [2.39, 10.59, 8.08], [3.59, 0.0, 8.96], [1.19, 0.01, 8.96], [4.79, 10.59, 9.66], [2.39, 11.94, 11.06], [2.39, 9.25, 11.06], [4.79, 10.59, 12.38], [1.2, 0.0, 13.18], [3.58, 0.02, 13.17], [2.41, 10.59, 13.93], [2.39, -0.74, 15.3], [4.81, 9.21, 15.26], [2.48, 10.57, 16.63], [3.68, 8.44, 17.47], [13.23, 4.22, 17.43], [4.94, 10.56, 17.87], [7.24, -1.95, 31.28], [7.84, 1.23, 31.64], [9.19, -0.1, 28.78], [5.9, -0.63, 28.71], [7.25, -1.96, 25.99], [7.85, 1.22, 25.99], [9.24, -0.07, 23.22], [5.91, -0.64, 23.29], [7.26, -1.94, 20.5], [7.89, 1.23, 20.59], [4.55, 0.7, 31.28], [5.15, 3.88, 31.64], [6.5, 2.55, 28.78], [3.2, 2.02, 28.71], [4.56, 0.69, 25.99], [5.16, 3.87, 25.99], [6.54, 2.55, 23.22], [3.24, 2.0, 23.24], [4.6, 0.56, 20.43], [5.25, 3.9, 20.64], [8.44, 4.41, 31.28], [9.04, 7.58, 31.64], [10.39, 6.25, 28.78], [7.1, 5.73, 28.71], [8.45, 4.4, 25.99], [9.05, 7.57, 25.99], [10.36, 6.26, 23.22], [7.11, 5.71, 23.28], [8.44, 4.4, 20.2], [9.02, 7.57, 20.6], [12.34, 8.11, 31.28], [10.54, -1.42, 31.64], [11.89, -2.75, 28.78], [10.99, 9.43, 28.71], [12.34, 8.1, 25.99], [10.55, -1.43, 25.99], [11.91, -2.73, 23.24], [11.0, 9.45, 23.28], [12.3, 8.22, 20.39], [10.61, -1.39, 20.6], [1.85, 3.35, 31.28], [2.45, 6.53, 31.64], [3.8, 5.2, 28.78], [12.49, 0.43, 28.71], [1.86, 3.34, 25.99], [2.46, 6.52, 25.99], [3.84, 5.18, 23.26], [12.51, 0.44, 23.28], [2.17, 3.21, 19.99], [2.48, 6.51, 20.76], [5.75, 7.05, 31.28], [6.35, 10.23, 31.64], [7.7, 8.9, 28.78], [4.4, 8.37, 28.71], [5.76, 7.05, 25.99], [6.36, 10.22, 25.99], [7.67, 8.87, 23.22], [4.39, 8.35, 23.29], [5.46, 7.16, 19.95], [6.31, 10.18, 20.6], [11.14, 1.76, 31.28], [11.74, 4.94, 31.64], [13.09, 3.61, 28.78], [9.79, 3.08, 28.71], [11.15, 1.75, 25.99], [11.75, 4.93, 25.99], [13.06, 3.61, 23.26], [9.79, 3.1, 23.29], [11.48, 1.64, 19.9], [11.63, 4.9, 20.64], [3.05, 9.7, 31.28], [1.26, 0.17, 31.64], [5.0, 11.55, 28.78], [13.69, 6.78, 28.71], [3.06, 9.69, 25.99], [1.26, 0.16, 25.99], [5.0, 11.52, 23.24], [13.66, 6.79, 23.24], [2.72, 9.79, 19.96], [1.27, 0.15, 20.67]], "largest_force_eV_per_A": 0.063}, "run_times": ["structure search with the learned potential PET-MAD and D3 (224 atoms): 264 s on 16 vCPUs (AMD EPYC).", "r²SCAN+rVV10 relaxation of a slab in our DFT code, 5 runs (80 to 224 atoms): 45 to 1,832 s each on 16 vCPUs (AMD EPYC, Intel Xeon).", "r²SCAN+rVV10 single point of a slab in our DFT code, 2 runs (224 atoms): 385 to 1,684 s each on 60 vCPUs (AMD EPYC, Intel Xeon).", "r²SCAN+rVV10 single point of a slab in our DFT code, 3 runs (80 to 144 atoms): 80 to 230 s each on 16 vCPUs (AMD EPYC, Intel Xeon)."]}